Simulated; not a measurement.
{"formula": "NbW2Si6", "space_group": "C222", "property": "electric field gradients and quadrupole couplings", "method": {"name": "r²SCAN", "program": "dft", "known_error": "In our tests on 74 crystals, 83 quadrupole couplings of various elements lay typically 10% from the measured ones, and within 25% four times in five, though small ones can be far off."}, "notes": ["The gradients are for atoms at rest. Vzz is the tensor's principal value of largest size. A coupling is the size of eQVzz/h, for the isotope's tabulated quadrupole moment Q (Stone, IAEA, INDC(NDS)-0833, 2021). A site's number counts its element's sites in the structure's order.", "Spin–orbit coupling is left out, which can move the gradients at and beside W. In our tests it moved some heavy elements' by next to nothing, and Bi's in Bi₂Se₃ by over half.", "We haven't compared a gradient at W with measurement, so the known error doesn't cover it."], "caution": "Some of these results are doubtful; see the notes after them.", "values": {"sites": {"Nb": {"Vzz_1e21_V_per_m2": -3.73, "asymmetry": 0.37, "Vzz_axis": "along a", "isotope": "93Nb", "quadrupole_coupling_size_MHz": 28.9, "highest_NQR_line_MHz": 4.76}, "W": {"Vzz_1e21_V_per_m2": -7.82, "asymmetry": 0.48}, "Si1": {"Vzz_1e21_V_per_m2": 1.64, "asymmetry": 0.6}, "Si2": {"Vzz_1e21_V_per_m2": -2.44, "asymmetry": 0.5}}}, "structure": {"cell": {"a": 4.682, "b": 8.051, "c": 6.541}, "sites": [["Nb", "2a", 0, 0, 0], ["W", "4k", 0.25, 0.25, 0.6647], ["Si", "4g", 0, 0.3383, 0], ["Si", "8l", 0.2424, 0.4186, 0.3343]], "relaxed_in": "r²SCAN", "starting_structure": "a calculated one from the Alexandria database"}, "ground_state": {"method": "r²SCAN", "program": "dft", "energy_above_hull_meV_per_atom": 45, "magnetic_order": "none"}, "notes_on_the_results": {"notes": ["By Löwdin's projections, Nb's d orbitals hold 4.81 electrons, and dxy + dx²−y² − (dxz + dyz)/2 − dz² is −0.07, with z along the axis of Vzz. These counts move charge from anions to cations, so they compare only between sites with like neighbours, and to about 0.03 electron. A positive imbalance makes Vzz more positive, but uneven p orbitals, which aren't counted, often outweigh it.", "At W, Si1 and Si2, a coarser mesh of k-points may change the gradient by up to a quarter, or by 0.04 × 10²¹ V/m² where it is small."]}, "run_times": {"this_property": ["r²SCAN single point with electric field gradients, 2 runs (9 atoms): 12 s (1,512 k-points) and 21 s (3,300 k-points) on 16 vCPUs (AMD EPYC).", "r²SCAN single point (9 atoms, 756 k-points): 27 s on 4 vCPUs (AMD EPYC).", "Together these used 11 vCPU-minutes."]}}